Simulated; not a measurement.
{"formula": "Sr4Nb2O9", "space_group": "P6_3/m", "property": "point defect", "of": {"defect": "W on Nb's site"}, "method": {"name": "r²SCAN supercell at one k-point, searched from several starting structures in PBEsol, relaxed in VASP, given its energies by single points in our DFT code, corrected for its size, and set against HSE06's band edges", "program": "VASP 6.6.1 for the supercells' structures, with our DFT code for their energies, our DFT code for the band edges and the permittivity, and pydefect 0.10.1 for the correction", "known_error": "Twenty donors' levels were 0.15 eV from measured ones on average, but the seven deeper than 0.1 eV were 0.4 off and the worst 1.4; formation energies were 0.5 eV off for Schottky and Frenkel pairs, nearly all in halides, and a like calculation of neutral oxygen vacancies was 0.8 eV off. All those tests but the oxygen vacancies' had VASP's energies for the supercells, and not our DFT code's. The cells weren't relaxed again in our DFT code, which would usually change the energies only slightly. A capture's relaxation and emission peak are more sensitive to that."}, "notes": ["Where W has a partly filled d or f shell, its levels are less sure, since r²SCAN misplaces such a shell.", "The remaining notes are on the crystal's structure and ground state.", "In a wide-gap oxide of Ti, V, Nb, Ta, Mo or W, the gap in r²SCAN is typically 0 to 15% below the measured edge of absorption, by our tests."], "caution": "Some of these results are doubtful; see the notes after them.", "structure": {"cell": {"a": 5.883, "c": 15.692}, "sites": [["Sr", "2a", 0, 0, 0.25], ["Sr", "2b", 0, 0, 0], ["Sr", "4f", "1/3", "2/3", 0.1389], ["Nb", "4f", "1/3", "2/3", 0.6542], ["O", "6h", 0.448, 0.0374, 0.25], ["O", "12i", 0.0826, 0.3501, 0.6032]], "relaxed_in": "r²SCAN", "starting_structure": "a calculated one from the Materials Project"}, "values": {"host_band_gap_eV": 5.42, "stable_charges": [1, 0, -1], "transition_levels": [{"charges": "+1/0", "above_valence_band_eV": 4.11, "below_conduction_band_eV": 1.31}, {"charges": "0/-1", "above_valence_band_eV": 4.46, "below_conduction_band_eV": 0.96}], "formation_energy_with_fermi_level_at_valence_band_top_eV": {"+1": -3.22, "0": 0.89, "-1": 5.35}, "formation_energy_with_fermi_level_in_mid_gap_eV": -0.51, "growth_for_these_energies": {"favours_the_defect": "most", "chemical_potentials_from_elements_at_0_K_eV": {"W": 0.0, "Nb": -1.98}, "in_equilibrium_with": ["elemental W", "solid Sr₅Nb₄O₁₅ from the Materials Project", "solid Sr₃WO₆ from the Materials Project"]}, "unpaired_electrons": {"+1": 0, "0": 1, "-1": 0}, "capture_of_a_carrier": {"charge_before": 0, "captures": "hole", "zero_phonon_line_eV": 4.11, "relaxation_energy_eV": 1.15, "mean_phonon_energy_meV": 69, "huang_rhys_factor": 16.6, "classical_barrier_to_nonradiative_capture_eV": 1.91, "emission_peak_if_radiative_eV": 2.96, "emission_width_at_300_K_eV": 0.71}}, "ground_state": {"method": "r²SCAN", "program": "our DFT code", "energy_above_hull_meV_per_atom": 0, "magnetic_order": "none"}, "notes_on_the_results": {"notes": ["Charges from +1 to −1 were calculated, in a supercell of 90 atoms whose images lie 10.2 Å apart. There, at one mean-value k-point, away from Γ, VASP relaxed ten defect structures with PBEsol, and then, with r²SCAN, the best at each charge that the defect held. A relaxation stops, often at its first step in the second functional, once it is predicted to gain under 4 meV more in the first or 8 meV in the second, and that gain is counted. One that runs out of steps may have up to 50 meV left. The size correction (after Kumagai and Oba) uses a static permittivity of 16.5 to 19.6 by axis. Of two sites it is on the one that is lowest at a charge of +1, by 0.01 eV in PBEsol. Its other charges were started only there, and on another site its levels may differ.", "Aligned by the mean electrostatic potential, HSE06's valence-band top lies 0.75 eV below r²SCAN's, and its conduction-band bottom 0.36 eV above r²SCAN's, whose gap is 4.30 eV with the supercell's settings. Unless it is said below, a deep level stays put while those edges move, so its depth changes by that edge's shift.", "The formation energies and levels are from single points in our DFT code with r²SCAN, at the same k-point, on the structures that VASP relaxed: the perfect cell's and the defect's at charges of +1, 0 and −1. The elements' energies are our DFT code's too, as the chemical potentials are. The structures, the spins, the orbitals that decide which states count and the relaxation that follows a capture are VASP's. So are r²SCAN's own gap and band edges above, and the energy by which the perfect crystal traps a carrier, which therefore compares only roughly with the energies here.", "At a charge of +1, it has 6 O at 1.83 to 2.08 Å, where Nb had 6 O at 1.88 to 2.17 Å. At a charge of 0, with one unpaired electron and 53% of the atoms' spin on one W, it has 6 O at 1.87 to 2.11 Å, where Nb had 6 O at 1.88 to 2.17 Å. At a charge of −1, it has 6 O at 1.91 to 2.12 Å, where Nb had 6 O at 1.88 to 2.17 Å.", "At a charge of 0 the defect can capture a hole from the valence-band top, which frees 4.11 eV. The atoms then move, by 2.7 amu^½ Å in mass-weighted distance, and give 1.15 eV to phonons, so the emission peaks at 2.96 eV. Of that relaxation, 0.29 eV is the correction for the cell's size, mostly for the ions' polarisation beyond it. The motion and its forces are only those within the cell. By the forces that set off that motion, the phonons' mean energy is 69 meV, and so the Huang–Rhys factor is 17. That makes the band 0.66 eV wide at half its height in the cold, and 0.71 eV at 300 K. The two states' parabolas cross 1.9 eV up, which is the classical barrier to capture without light. Any error in HSE06's gap passes into these energies. Stiff modes rule the phonons' mean energy, so the Huang–Rhys factor is a lower bound. The hole is taken from its band's edge, though by this method it first traps itself in this crystal, by 0.88 eV, which would lower the zero-phonon line by as much. In our tests in GaN, this method's emission peaks were 0.15 to 0.9 eV too low.", "O₂ is taken as no richer than at 1000 K and 1 bar, and all else is at 0 K. With the Fermi level less than 3.22 eV above the valence-band top, or less than 0.07 eV below the conduction-band bottom, its energy is below zero, so it would form until it had pushed the Fermi level back.", "By this method, the last electron at a charge of −1 is bound hardly more deeply, if at all, than one that traps itself in the perfect crystal, which gains 0.85 eV with its self-interaction avoided. So it may belong or pass to the host, and that charge may not be stable. Only the nearest neighbours are listed, so longer bonds may be left out. In such a compound of Nb, HSE06's gap may be too wide as well as too narrow, and the levels' depths err with it. The edges' error also passes into the formation energies of charged states, and of those with a shallow or localised carrier.", "The remaining notes are on the crystal's structure and ground state.", "The crystal's relaxation began in space group P-1 with 30 atoms in the primitive cell, and ended within 0.03 Å of the higher symmetry of space group P6_3/m."]}, "run_times": {"this_property": ["Our DFT code, r²SCAN single point, 2 runs (30 atoms): 16 s (24 k-points) and 48 s (112 k-points) on 16 vCPUs (Intel Xeon).", "Our DFT code, r²SCAN single point, 4 runs (90 atoms, 1 k-point): from 1.9 min to 5.8 min (spin-polarised) on 4 vCPUs (Intel Xeon), summing to 14 min.", "Our DFT code, HSE06 single point with band energies (30 atoms, 16 k-points, bands at 1 k-point): 4.0 min on 16 vCPUs (Intel Xeon).", "Our DFT code, r²SCAN single point with band energies (30 atoms, 50 k-points, bands at 4 k-points): 13 s on 16 vCPUs (Intel Xeon).", "Our DFT code, r²SCAN DFPT Γ-point phonons, permittivity and Born charges with their ground state (30 atoms, 24 k-points, 32-point k-mesh for the field's response in a reduced basis): 37 min on 16 vCPUs (Intel Xeon).", "pydefect, finite-size charge corrections, 11 runs: 2 to 3 s each on 4 vCPUs (AMD EPYC), summing to 23 s.", "Its runs, timed or not, include those on the perfect crystal, and any on an element, but not those behind its hull of competing phases."]}}